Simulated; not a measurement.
{"formula": "C6H16O4SSn", "space_group": "P-1", "property": "electric field gradients and quadrupole couplings", "method": {"name": "r²SCAN+rVV10", "program": "dft", "known_error": "In our tests on 74 crystals, 83 quadrupole couplings of various elements lay typically 10% from the measured ones, and within 25% four times in five, though small ones can be far off."}, "notes": ["The gradients are for atoms at rest. Vzz is the tensor's principal value of largest size. A coupling is the size of eQVzz/h, for the isotope's tabulated quadrupole moment Q (Stone, IAEA, INDC(NDS)-0833, 2021). A site's number counts its element's sites in the structure's order.", "Spin–orbit coupling is left out, which can move the gradients at and beside Sn. In our tests it moved some heavy elements' by next to nothing, and Bi's in Bi₂Se₃ by over half.", "Our tests had no ²H. Where water or a CH₃, NH₃ or NH₄ group turns, a measured coupling is an average, and can be far smaller.", "The remaining notes are on the crystal's structure and ground state.", "The gap in r²SCAN+rVV10 is typically 20 to 30% too narrow, by our tests."], "caution": "Some of these results are doubtful; see the notes after them.", "values": {"sites": {"Sn": {"Vzz_1e21_V_per_m2": -53.2, "asymmetry": 0.16}, "H1": {"Vzz_1e21_V_per_m2": 2.67, "asymmetry": 0.08, "isotope": "2H", "quadrupole_coupling_size_MHz": 0.184, "highest_NQR_line_MHz": 0.142}, "H2": {"Vzz_1e21_V_per_m2": 2.63, "asymmetry": 0.08, "isotope": "2H", "quadrupole_coupling_size_MHz": 0.181, "highest_NQR_line_MHz": 0.14}, "H3": {"Vzz_1e21_V_per_m2": 2.64, "asymmetry": 0.03, "isotope": "2H", "quadrupole_coupling_size_MHz": 0.182, "highest_NQR_line_MHz": 0.138}, "H4": {"Vzz_1e21_V_per_m2": 2.86, "asymmetry": 0.01, "isotope": "2H", "quadrupole_coupling_size_MHz": 0.198, "highest_NQR_line_MHz": 0.149}, "H5": {"Vzz_1e21_V_per_m2": 2.76, "asymmetry": 0.03, "isotope": "2H", "quadrupole_coupling_size_MHz": 0.19, "highest_NQR_line_MHz": 0.144}, "H6": {"Vzz_1e21_V_per_m2": 2.88, "asymmetry": 0.02, "isotope": "2H", "quadrupole_coupling_size_MHz": 0.199, "highest_NQR_line_MHz": 0.15}, "H7": {"Vzz_1e21_V_per_m2": 2.9, "asymmetry": 0.02, "isotope": "2H", "quadrupole_coupling_size_MHz": 0.2, "highest_NQR_line_MHz": 0.151}, "H8": {"Vzz_1e21_V_per_m2": 2.88, "asymmetry": 0.01, "isotope": "2H", "quadrupole_coupling_size_MHz": 0.199, "highest_NQR_line_MHz": 0.15}, "H9": {"Vzz_1e21_V_per_m2": 2.8, "asymmetry": 0.02, "isotope": "2H", "quadrupole_coupling_size_MHz": 0.194, "highest_NQR_line_MHz": 0.146}, "H10": {"Vzz_1e21_V_per_m2": 2.9, "asymmetry": 0.01, "isotope": "2H", "quadrupole_coupling_size_MHz": 0.2, "highest_NQR_line_MHz": 0.151}, "H11": {"Vzz_1e21_V_per_m2": 2.8, "asymmetry": 0.01, "isotope": "2H", "quadrupole_coupling_size_MHz": 0.193, "highest_NQR_line_MHz": 0.146}, "H12": {"Vzz_1e21_V_per_m2": 2.81, "asymmetry": 0.02, "isotope": "2H", "quadrupole_coupling_size_MHz": 0.194, "highest_NQR_line_MHz": 0.147}, "H13": {"Vzz_1e21_V_per_m2": 2.93, "asymmetry": 0.02, "isotope": "2H", "quadrupole_coupling_size_MHz": 0.202, "highest_NQR_line_MHz": 0.153}, "H14": {"Vzz_1e21_V_per_m2": 2.82, "asymmetry": 0.03, "isotope": "2H", "quadrupole_coupling_size_MHz": 0.195, "highest_NQR_line_MHz": 0.147}, "H15": {"Vzz_1e21_V_per_m2": 2.8, "asymmetry": 0.03, "isotope": "2H", "quadrupole_coupling_size_MHz": 0.194, "highest_NQR_line_MHz": 0.147}, "H16": {"Vzz_1e21_V_per_m2": 2.8, "asymmetry": 0.02, "isotope": "2H", "quadrupole_coupling_size_MHz": 0.193, "highest_NQR_line_MHz": 0.146}, "C1": {"Vzz_1e21_V_per_m2": 4.29, "asymmetry": 0.25}, "C2": {"Vzz_1e21_V_per_m2": 0.7, "asymmetry": 0.39}, "C3": {"Vzz_1e21_V_per_m2": 1.95, "asymmetry": 0.38}, "C4": {"Vzz_1e21_V_per_m2": 0.53, "asymmetry": 0.43}, "C5": {"Vzz_1e21_V_per_m2": 0.36, "asymmetry": 0.49}, "C6": {"Vzz_1e21_V_per_m2": 1.18, "asymmetry": 0.07}, "O1": {"Vzz_1e21_V_per_m2": 14.5, "asymmetry": 0.89, "Vzz_axis": "towards a neighbouring C", "isotope": "17O", "quadrupole_coupling_size_MHz": 8.97, "highest_NQR_line_MHz": 2.42}, "O2": {"Vzz_1e21_V_per_m2": 13.1, "asymmetry": 0.3, "Vzz_axis": "towards a neighbouring S", "isotope": "17O", "quadrupole_coupling_size_MHz": 8.1, "highest_NQR_line_MHz": 2.39}, "O3": {"Vzz_1e21_V_per_m2": 11.8, "asymmetry": 0.08, "Vzz_axis": "towards a neighbouring S", "isotope": "17O", "quadrupole_coupling_size_MHz": 7.32, "highest_NQR_line_MHz": 2.19}, "O4": {"Vzz_1e21_V_per_m2": 13.2, "asymmetry": 0.11, "Vzz_axis": "towards a neighbouring S", "isotope": "17O", "quadrupole_coupling_size_MHz": 8.2, "highest_NQR_line_MHz": 2.45}, "S": {"Vzz_1e21_V_per_m2": -3.95, "asymmetry": 0.79, "isotope": "33S", "quadrupole_coupling_size_MHz": 6.63, "highest_NQR_line_MHz": 3.64}}}, "structure": {"cell": {"a": 7.405, "b": 8.246, "c": 8.753, "alpha": 76.55, "beta": 89.25, "gamma": 88.69}, "sites": [["Sn", "2i", 0.0039, 0.2131, 0.4764], ["H", "2i", 0.0189, 0.8466, 0.8662], ["H", "2i", 0.025, 0.066, 0.8396], ["H", "2i", 0.2326, 0.4144, 0.0274], ["H", "2i", 0.2461, 0.7778, 0.3022], ["H", "2i", 0.25, 0.2232, 0.9664], ["H", "2i", 0.303, 0.6261, 0.4772], ["H", "2i", 0.2856, 0.1922, 0.2889], ["H", "2i", 0.2856, 0.3896, 0.3396], ["H", "2i", 0.3048, 0.9239, 0.9701], ["H", "2i", 0.342, 0.8417, 0.4658], ["H", "2i", 0.3588, 0.0537, 0.7831], ["H", "2i", 0.3458, 0.8343, 0.8077], ["H", "2i", 0.3636, 0.2073, 0.4777], ["H", "2i", 0.4506, 0.5445, 0.8142], ["H", "2i", 0.4633, 0.3585, 0.747], ["H", "2i", 0.4466, 0.6367, 0.0686], ["C", "2i", 0.0875, 0.9588, 0.8038], ["C", "2i", 0.2546, 0.7532, 0.4295], ["C", "2i", 0.262, 0.3584, 0.9281], ["C", "2i", 0.2681, 0.2563, 0.3841], ["C", "2i", 0.2866, 0.9424, 0.8434], ["C", "2i", 0.443, 0.4091, 0.8506], ["O", "2i", 0.062, 0.9795, 0.6384], ["O", "2i", 0.0916, 0.6104, 0.7552], ["O", "2i", 0.0866, 0.634, 0.1252], ["O", "2i", 0.122, 0.3603, 0.6559], ["S", "2i", 0.0805, 0.426, 0.7966]], "relaxed_in": "r²SCAN+rVV10", "starting_structure": "a measured one from the Crystallography Open Database"}, "ground_state": {"method": "r²SCAN+rVV10", "program": "dft", "energy_above_hull_meV_per_atom": 148, "magnetic_order": "none"}, "notes_on_the_results": {"notes": ["By Löwdin's projections, O1's p orbital along the axis of Vzz holds 1.38 electrons, and the two across it 1.79 each on average; O2's p orbital along the axis of Vzz holds 1.44 electrons, and the two across it 1.79 each on average; O4's p orbital along the axis of Vzz holds 1.44 electrons, and the two across it 1.80 each on average. These counts move charge from anions to cations, so they compare only between sites with like neighbours, and to about 0.03 electron. In our tests such counts followed large changes of a gradient, but not always those of about 10%.", "Where the asymmetry is near 1, Vzz's sign and axis say little."]}, "run_times": {"this_property": ["r²SCAN+rVV10 single point with electric field gradients (56 atoms, 80 k-points): 19 s on 16 vCPUs (AMD EPYC).", "r²SCAN+rVV10 single point (56 atoms, 80 k-points): 32 s on 16 vCPUs (AMD EPYC).", "Together these used 14 vCPU-minutes."]}}